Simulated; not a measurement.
{"formula": "V5W3O20", "space_group": "P-1", "property": "electric field gradients and quadrupole couplings", "method": {"name": "r²SCAN+U (U = 1 eV on V and 3 eV on W)", "program": "dft", "known_error": "In our tests on 74 crystals, none a known magnet or with a U, 83 quadrupole couplings lay typically 10% from the measured ones, but small ones can be far off, and in four salts with nearly degenerate d orbitals Fe's Mössbauer splittings were mostly 1.6 to 3 times too large."}, "notes": ["The gradients are for atoms at rest. Vzz is the tensor's principal value of largest size. A coupling is the size of eQVzz/h, for the isotope's tabulated quadrupole moment Q (Stone, IAEA, INDC(NDS)-0833, 2021). A site's number counts its element's sites in the structure's order.", "Spin–orbit coupling is left out, which can move the gradients at and beside W. In our tests it moved some heavy elements' by next to nothing, and Bi's in Bi₂Se₃ by over half.", "We haven't compared a gradient at W1, W2 and W3 with measurement, so the known error doesn't cover it.", "The gradients are those of the magnetic state, whose order, uneven filling of the orbitals or slight distortion can give a site a gradient or an asymmetry that the structure's symmetry forbids. Where it makes a site's atoms differ, the largest is given. An NQR line leaves out the hyperfine field of that order, which would split it.", "The remaining notes are on the crystal's structure and ground state.", "r²SCAN+U can choose the wrong magnetic order, or give one to a crystal that really has none.", "A U can give moments to a compound with one d electron that really has none, as it does the metal SrVO₃, and VO₂, whose ions really pair."], "caution": "Some of these results are doubtful; see the notes after them.", "values": {"sites": {"V1": {"Vzz_1e21_V_per_m2": 4.83, "asymmetry": 0.27, "Vzz_axis": "towards a neighbouring O", "isotope": "51V", "quadrupole_coupling_size_MHz": 6.07, "highest_NQR_line_MHz": 1.29}, "V2": {"Vzz_1e21_V_per_m2": 5.55, "asymmetry": 0.38, "Vzz_axis": "towards a neighbouring O", "isotope": "51V", "quadrupole_coupling_size_MHz": 6.97, "highest_NQR_line_MHz": 1.47}, "V3": {"Vzz_1e21_V_per_m2": 3.43, "asymmetry": 0.17, "Vzz_axis": "at 14° to its shortest bond (to O)", "isotope": "51V", "quadrupole_coupling_size_MHz": 4.32, "highest_NQR_line_MHz": 0.922}, "V4": {"Vzz_1e21_V_per_m2": -3.45, "asymmetry": 0.08, "Vzz_axis": "at 18° to its shortest bond (to O)", "isotope": "51V", "quadrupole_coupling_size_MHz": 4.34, "highest_NQR_line_MHz": 0.93}, "V5": {"Vzz_1e21_V_per_m2": 3.91, "asymmetry": 0.95, "Vzz_axis": "at 61° to its shortest bond (to O)", "isotope": "51V", "quadrupole_coupling_size_MHz": 4.91, "highest_NQR_line_MHz": 0.951}, "W1": {"Vzz_1e21_V_per_m2": 11.9, "asymmetry": 0.76}, "W2": {"Vzz_1e21_V_per_m2": 15.8, "asymmetry": 0.55}, "W3": {"Vzz_1e21_V_per_m2": -15.8, "asymmetry": 0.73}, "O1": {"Vzz_1e21_V_per_m2": -5.72, "asymmetry": 0.79, "isotope": "17O", "quadrupole_coupling_size_MHz": 3.54, "highest_NQR_line_MHz": 0.969}, "O2": {"Vzz_1e21_V_per_m2": -4.96, "asymmetry": 0.93, "isotope": "17O", "quadrupole_coupling_size_MHz": 3.07, "highest_NQR_line_MHz": 0.821}, "O3": {"Vzz_1e21_V_per_m2": -5.51, "asymmetry": 0.71, "isotope": "17O", "quadrupole_coupling_size_MHz": 3.41, "highest_NQR_line_MHz": 0.946}, "O4": {"Vzz_1e21_V_per_m2": -6.81, "asymmetry": 0.38, "isotope": "17O", "quadrupole_coupling_size_MHz": 4.21, "highest_NQR_line_MHz": 1.23}, "O5": {"Vzz_1e21_V_per_m2": -0.63, "asymmetry": 0.71, "isotope": "17O", "quadrupole_coupling_size_MHz": 0.389, "highest_NQR_line_MHz": 0.108}, "O6": {"Vzz_1e21_V_per_m2": -0.35, "asymmetry": 0.1, "isotope": "17O", "quadrupole_coupling_size_MHz": 0.215, "highest_NQR_line_MHz": 0.064}, "O7": {"Vzz_1e21_V_per_m2": -0.6, "asymmetry": 0.2, "isotope": "17O", "quadrupole_coupling_size_MHz": 0.372, "highest_NQR_line_MHz": 0.111}, "O8": {"Vzz_1e21_V_per_m2": -0.89, "asymmetry": 0.28, "isotope": "17O", "quadrupole_coupling_size_MHz": 0.549, "highest_NQR_line_MHz": 0.162}, "O9": {"Vzz_1e21_V_per_m2": -5.09, "asymmetry": 0.52, "isotope": "17O", "quadrupole_coupling_size_MHz": 3.15, "highest_NQR_line_MHz": 0.903}, "O10": {"Vzz_1e21_V_per_m2": -4.67, "asymmetry": 0.05, "isotope": "17O", "quadrupole_coupling_size_MHz": 2.89, "highest_NQR_line_MHz": 0.866}, "O11": {"Vzz_1e21_V_per_m2": -4.47, "asymmetry": 0.26, "isotope": "17O", "quadrupole_coupling_size_MHz": 2.77, "highest_NQR_line_MHz": 0.82}, "O12": {"Vzz_1e21_V_per_m2": -5.36, "asymmetry": 0.12, "isotope": "17O", "quadrupole_coupling_size_MHz": 3.32, "highest_NQR_line_MHz": 0.993}, "O13": {"Vzz_1e21_V_per_m2": 2.21, "asymmetry": 0.44, "isotope": "17O", "quadrupole_coupling_size_MHz": 1.37, "highest_NQR_line_MHz": 0.397}, "O14": {"Vzz_1e21_V_per_m2": -3.03, "asymmetry": 0.61, "isotope": "17O", "quadrupole_coupling_size_MHz": 1.87, "highest_NQR_line_MHz": 0.528}, "O15": {"Vzz_1e21_V_per_m2": -2.68, "asymmetry": 0.82, "isotope": "17O", "quadrupole_coupling_size_MHz": 1.66, "highest_NQR_line_MHz": 0.452}, "O16": {"Vzz_1e21_V_per_m2": -1.09, "asymmetry": 0.05, "isotope": "17O", "quadrupole_coupling_size_MHz": 0.674, "highest_NQR_line_MHz": 0.202}, "O17": {"Vzz_1e21_V_per_m2": -5.51, "asymmetry": 0.64, "isotope": "17O", "quadrupole_coupling_size_MHz": 3.41, "highest_NQR_line_MHz": 0.958}, "O18": {"Vzz_1e21_V_per_m2": -5.87, "asymmetry": 0.77, "isotope": "17O", "quadrupole_coupling_size_MHz": 3.63, "highest_NQR_line_MHz": 0.999}, "O19": {"Vzz_1e21_V_per_m2": -5.1, "asymmetry": 0.92, "isotope": "17O", "quadrupole_coupling_size_MHz": 3.16, "highest_NQR_line_MHz": 0.847}, "O20": {"Vzz_1e21_V_per_m2": -6.04, "asymmetry": 0.64, "isotope": "17O", "quadrupole_coupling_size_MHz": 3.74, "highest_NQR_line_MHz": 1.05}}}, "structure": {"cell": {"a": 7.424, "b": 7.872, "c": 12.699, "alpha": 90.66, "beta": 107.17, "gamma": 90.1}, "sites": [["V", "2i", 0.1715, 0.2026, 0.3428], ["V", "2i", 0.1717, 0.1973, 0.8451], ["V", "2i", 0.1741, 0.7077, 0.3483], ["V", "2i", 0.1787, 0.7047, 0.8389], ["V", "2i", 0.3216, 0.7917, 0.6405], ["W", "2i", 0.3173, 0.787, 0.1406], ["W", "2i", 0.3216, 0.2839, 0.6432], ["W", "2i", 0.3201, 0.2884, 0.145], ["O", "2i", 0.0885, 0.2547, 0.1811], ["O", "2i", 0.097, 0.7489, 0.1829], ["O", "2i", 0.0986, 0.2448, 0.6842], ["O", "2i", 0.1027, 0.7476, 0.687], ["O", "2i", 0.1764, 0.5032, 0.8454], ["O", "2i", 0.1717, 0.9993, 0.3469], ["O", "2i", 0.1747, 0.9951, 0.8531], ["O", "2i", 0.1773, 0.5042, 0.3522], ["O", "2i", 0.2377, 0.7478, 0.9952], ["O", "2i", 0.2402, 0.2576, -0.0006], ["O", "2i", 0.2502, 0.2501, 0.4994], ["O", "2i", 0.2533, 0.7577, 0.505], ["O", "2i", 0.3175, 0.0092, 0.143], ["O", "2i", 0.3252, -0.0008, 0.6532], ["O", "2i", 0.3243, 0.5104, 0.1501], ["O", "2i", 0.3279, 0.5033, 0.6517], ["O", "2i", 0.413, 0.757, 0.3154], ["O", "2i", 0.4161, 0.7466, 0.8331], ["O", "2i", 0.4188, 0.247, 0.8229], ["O", "2i", 0.4151, 0.2466, 0.3113]], "relaxed_in": "r²SCAN+U (U = 1 eV on V and 3 eV on W)", "starting_structure": "a calculated one from the Materials Project"}, "ground_state": {"method": "r²SCAN+U", "program": "dft", "energy_above_hull_meV_per_atom": 25, "magnetic_order": "ferromagnetic", "kind_of_order_is_decided_in_this_method": false}, "notes_on_the_results": {"notes": ["By Löwdin's projections, V1's d orbitals hold 3.23 electrons, and dxy + dx²−y² − (dxz + dyz)/2 − dz² is +0.29, with z along the axis of Vzz; V2's d orbitals hold 3.24 electrons, and dxy + dx²−y² − (dxz + dyz)/2 − dz² is +0.26, with z along the axis of Vzz; V5's d orbitals hold 3.19 electrons, and dxy + dx²−y² − (dxz + dyz)/2 − dz² is +0.06, with z along the axis of Vzz. These counts move charge from anions to cations, so they compare only between sites with like neighbours, and to about 0.03 electron. A positive imbalance makes Vzz more positive, but uneven p orbitals, which aren't counted, often outweigh it.", "Where the asymmetry is near 1, Vzz's sign and axis say little.", "The remaining notes are on the crystal's structure and ground state.", "The magnetic order is undecided, since the lowest states are too close to rank with confidence.", "The gap depends on the order: in r²SCAN+U and on the same k-points, another state, with opposed spins and no net moment, has a gap that is 0.10 eV wider.", "The electrons with a U may settle in several states, and this is the lowest that a search found in this cell."]}, "run_times": {"this_property": ["r²SCAN+U single point with electric field gradients (56 atoms, 60 k-points, spin-polarised): 3.3 min on 16 vCPUs (Intel Xeon).", "r²SCAN+U single point (56 atoms, 60 k-points, spin-polarised): 2.4 min on 16 vCPUs (AMD EPYC).", "Together these used 91 vCPU-minutes."]}}